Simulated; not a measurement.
{"formula": "Sr3Nb4O12", "space_group": "Im-3", "property": "Bader charges", "method": {"name": "r²SCAN, with Bader's analysis of the density", "program": "our DFT code", "known_error": "In our tests on over 100 crystals, our DFT code's and VASP's mean charges of an element differed by 0.01 e in the median, and by about 0.3 e at most, in perchlorates, where our DFT code's match a calculation with all the electrons."}, "notes": ["A Bader charge is not an oxidation state: in a salt it's usually smaller, and in an alloy it also counts how the atoms share the space.", "Our own script averages the atoms' charges, and gives any maximum of the density on a bond between two like atoms of a non-metal or metalloid to those atoms.", "Electrons between the atoms, as in an electride, count as an atom's unless the density has a maximum there."], "values": {"mean_charges_e": {"Sr": 1.64, "Nb": 2.7, "O": -1.31}, "mean_basin_volumes_Å3": {"Sr": 15.9, "Nb": 9.4, "O": 13.9}}, "structure": {"cell": {"a": 7.994}, "sites": [["Sr", "6b", 0, 0.5, 0.5], ["Nb", "8c", 0.25, 0.25, 0.25], ["O", "24g", 0, 0.2458, 0.2661]], "relaxed_in": "r²SCAN", "starting_structure": "a calculated one from the Alexandria database"}, "ground_state": {"method": "r²SCAN", "program": "our DFT code", "energy_above_hull_meV_per_atom": 2, "magnetic_order": "none"}, "run_times": {"this_property": ["Our DFT code, r²SCAN single point with Bader charges (19 atoms, 7×7×7 k-mesh): 22 s on 4 vCPUs (AMD EPYC)."]}}